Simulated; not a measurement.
{"formula": "C15H17N3O2", "space_group": "P-1", "property": "electric field gradients and quadrupole couplings", "method": {"name": "r²SCAN+rVV10", "program": "dft", "known_error": "In our tests on 74 crystals, 83 quadrupole couplings of various elements lay typically 10% from the measured ones, and within 25% four times in five, though small ones can be far off."}, "notes": ["The gradients are for atoms at rest. Vzz is the tensor's principal value of largest size. A coupling is the size of eQVzz/h, for the isotope's tabulated quadrupole moment Q (Stone, IAEA, INDC(NDS)-0833, 2021). A site's number counts its element's sites in the structure's order.", "Our tests had no ²H, and no ¹⁴N in a molecule. Where water or a CH₃, NH₃ or NH₄ group turns, a measured coupling is an average, and can be far smaller.", "The remaining notes are on the crystal's structure and ground state.", "In a crystal of molecules, the gap in r²SCAN+rVV10 was typically 35 to 45% narrower than by G₀W₀ in our tests."], "caution": "Some of these results are doubtful; see the notes after them.", "values": {"sites": {"C1": {"Vzz_1e21_V_per_m2": 0.75, "asymmetry": 0.21}, "C2": {"Vzz_1e21_V_per_m2": -3.09, "asymmetry": 0.48}, "C3": {"Vzz_1e21_V_per_m2": 2.75, "asymmetry": 0.24}, "C4": {"Vzz_1e21_V_per_m2": 2.86, "asymmetry": 0.19}, "C5": {"Vzz_1e21_V_per_m2": 2.6, "asymmetry": 0.59}, "C6": {"Vzz_1e21_V_per_m2": 0.91, "asymmetry": 0.7}, "C7": {"Vzz_1e21_V_per_m2": 2.31, "asymmetry": 0.81}, "C8": {"Vzz_1e21_V_per_m2": 3.29, "asymmetry": 0.12}, "C9": {"Vzz_1e21_V_per_m2": 3.54, "asymmetry": 0.19}, "C10": {"Vzz_1e21_V_per_m2": 1.84, "asymmetry": 0.93}, "C11": {"Vzz_1e21_V_per_m2": 0.44, "asymmetry": 0.21}, "C12": {"Vzz_1e21_V_per_m2": 3.13, "asymmetry": 0.07}, "C13": {"Vzz_1e21_V_per_m2": -1.8, "asymmetry": 0.81}, "C14": {"Vzz_1e21_V_per_m2": 3.09, "asymmetry": 0.1}, "C15": {"Vzz_1e21_V_per_m2": 3.56, "asymmetry": 0.14}, "H1": {"Vzz_1e21_V_per_m2": 2.76, "asymmetry": 0.03, "isotope": "2H", "quadrupole_coupling_size_MHz": 0.191, "highest_NQR_line_MHz": 0.145}, "H2": {"Vzz_1e21_V_per_m2": 2.9, "asymmetry": 0.06, "isotope": "2H", "quadrupole_coupling_size_MHz": 0.2, "highest_NQR_line_MHz": 0.153}, "H3": {"Vzz_1e21_V_per_m2": 2.75, "asymmetry": 0.07, "isotope": "2H", "quadrupole_coupling_size_MHz": 0.19, "highest_NQR_line_MHz": 0.146}, "H4": {"Vzz_1e21_V_per_m2": 2.82, "asymmetry": 0.04, "isotope": "2H", "quadrupole_coupling_size_MHz": 0.195, "highest_NQR_line_MHz": 0.148}, "H5": {"Vzz_1e21_V_per_m2": 2.87, "asymmetry": 0.05, "isotope": "2H", "quadrupole_coupling_size_MHz": 0.198, "highest_NQR_line_MHz": 0.151}, "H6": {"Vzz_1e21_V_per_m2": 2.81, "asymmetry": 0.04, "isotope": "2H", "quadrupole_coupling_size_MHz": 0.194, "highest_NQR_line_MHz": 0.148}, "H7": {"Vzz_1e21_V_per_m2": 2.85, "asymmetry": 0.06, "isotope": "2H", "quadrupole_coupling_size_MHz": 0.197, "highest_NQR_line_MHz": 0.151}, "H8": {"Vzz_1e21_V_per_m2": 2.65, "asymmetry": 0.02, "isotope": "2H", "quadrupole_coupling_size_MHz": 0.183, "highest_NQR_line_MHz": 0.138}, "H9": {"Vzz_1e21_V_per_m2": 2.84, "asymmetry": 0.02, "isotope": "2H", "quadrupole_coupling_size_MHz": 0.196, "highest_NQR_line_MHz": 0.149}, "H10": {"Vzz_1e21_V_per_m2": 2.75, "asymmetry": 0.06, "isotope": "2H", "quadrupole_coupling_size_MHz": 0.19, "highest_NQR_line_MHz": 0.145}, "H11": {"Vzz_1e21_V_per_m2": 2.58, "asymmetry": 0.06, "isotope": "2H", "quadrupole_coupling_size_MHz": 0.179, "highest_NQR_line_MHz": 0.137}, "H12": {"Vzz_1e21_V_per_m2": 2.6, "asymmetry": 0.07, "isotope": "2H", "quadrupole_coupling_size_MHz": 0.18, "highest_NQR_line_MHz": 0.138}, "H13": {"Vzz_1e21_V_per_m2": 2.77, "asymmetry": 0.04, "isotope": "2H", "quadrupole_coupling_size_MHz": 0.191, "highest_NQR_line_MHz": 0.145}, "H14": {"Vzz_1e21_V_per_m2": 2.86, "asymmetry": 0.04, "isotope": "2H", "quadrupole_coupling_size_MHz": 0.198, "highest_NQR_line_MHz": 0.15}, "H15": {"Vzz_1e21_V_per_m2": 2.82, "asymmetry": 0.03, "isotope": "2H", "quadrupole_coupling_size_MHz": 0.195, "highest_NQR_line_MHz": 0.148}, "H16": {"Vzz_1e21_V_per_m2": 2.61, "asymmetry": 0.08, "isotope": "2H", "quadrupole_coupling_size_MHz": 0.18, "highest_NQR_line_MHz": 0.139}, "H17": {"Vzz_1e21_V_per_m2": 2.88, "asymmetry": 0.06, "isotope": "2H", "quadrupole_coupling_size_MHz": 0.199, "highest_NQR_line_MHz": 0.152}, "O1": {"Vzz_1e21_V_per_m2": -12.7, "asymmetry": 0.6, "isotope": "17O", "quadrupole_coupling_size_MHz": 7.87, "highest_NQR_line_MHz": 2.22}, "O2": {"Vzz_1e21_V_per_m2": -12.3, "asymmetry": 0.64, "isotope": "17O", "quadrupole_coupling_size_MHz": 7.61, "highest_NQR_line_MHz": 2.14}, "N1": {"Vzz_1e21_V_per_m2": -8.01, "asymmetry": 0.07, "Vzz_axis": "at 84° to its shortest bond (to C)", "isotope": "14N", "quadrupole_coupling_size_MHz": 3.96, "highest_NQR_line_MHz": 3.04}, "N2": {"Vzz_1e21_V_per_m2": -11.9, "asymmetry": 0.53, "Vzz_axis": "at 80° to its shortest bond (to C)", "isotope": "14N", "quadrupole_coupling_size_MHz": 5.86, "highest_NQR_line_MHz": 5.18}, "N3": {"Vzz_1e21_V_per_m2": -11.8, "asymmetry": 0.51, "Vzz_axis": "at 71° to its shortest bond (to C)", "isotope": "14N", "quadrupole_coupling_size_MHz": 5.84, "highest_NQR_line_MHz": 5.12}}}, "structure": {"cell": {"a": 7.469, "b": 8.213, "c": 12.298, "alpha": 70.45, "beta": 84.79, "gamma": 64.29}, "sites": [["C", "2i", 0.0177, 0.4731, 0.1705], ["C", "2i", 0.0144, 0.9867, 0.2481], ["C", "2i", 0.0494, 0.9386, 0.8683], ["C", "2i", 0.1221, 0.9965, 0.6668], ["C", "2i", 0.1623, 0.5849, 0.599], ["C", "2i", 0.1813, 0.3792, 0.808], ["C", "2i", 0.206, 0.5145, 0.512], ["C", "2i", 0.2522, 0.8456, 0.9001], ["C", "2i", 0.2835, 0.4804, 0.7122], ["C", "2i", 0.3222, 0.9077, 0.3599], ["C", "2i", 0.3139, 0.2663, 0.9196], ["C", "2i", 0.3245, 0.905, 0.6994], ["C", "2i", 0.3457, 0.7226, 0.2497], ["C", "2i", 0.3899, 0.8295, 0.8155], ["C", "2i", 0.374, 0.3275, 0.5158], ["H", "2i", 0.0059, 0.6301, 0.8573], ["H", "2i", 0.0592, 0.0463, 0.0668], ["H", "2i", 0.0338, 0.7188, 0.5921], ["H", "2i", 0.0897, 0.5441, 0.1027], ["H", "2i", 0.072, 0.0527, 0.5765], ["H", "2i", 0.1203, 0.3946, 0.2473], ["H", "2i", 0.114, 0.5912, 0.4316], ["H", "2i", 0.1541, 0.2806, 0.7771], ["H", "2i", 0.2354, 0.2042, 0.9879], ["H", "2i", 0.3006, 0.7845, 0.9911], ["H", "2i", 0.3112, 0.5797, 0.7418], ["H", "2i", 0.3176, 0.2334, 0.5009], ["H", "2i", 0.3527, 0.3602, 0.9481], ["H", "2i", 0.4309, 0.8943, 0.6331], ["H", "2i", 0.4516, 0.1488, 0.9103], ["H", "2i", 0.4746, 0.3488, 0.4474], ["H", "2i", 0.4518, 0.2439, 0.16], ["O", "2i", 0.2564, 0.023, 0.4118], ["O", "2i", 0.3019, 0.6605, 0.1843], ["N", "2i", 0.2218, 0.8858, 0.2799], ["N", "2i", 0.4784, 0.3504, 0.6894], ["N", "2i", 0.4852, 0.2305, 0.6287]], "relaxed_in": "r²SCAN+rVV10", "starting_structure": "a measured one from the Crystallography Open Database"}, "ground_state": {"method": "r²SCAN+rVV10", "program": "dft", "energy_above_hull_meV_per_atom": 189, "magnetic_order": "none"}, "notes_on_the_results": {"notes": ["By Löwdin's projections, N1's p orbital along the axis of Vzz holds 1.57 electrons, and the two across it 1.19 each on average; N2's p orbital along the axis of Vzz holds 1.63 electrons, and the two across it 1.11 each on average; N3's p orbital along the axis of Vzz holds 1.62 electrons, and the two across it 1.10 each on average. These counts move charge from anions to cations, so they compare only between sites with like neighbours, and to about 0.03 electron. In our tests such counts followed large changes of a gradient, but not always those of about 10%.", "Where the asymmetry is near 1, Vzz's sign and axis say little.", "The remaining notes are on the crystal's structure and ground state.", "Its volume ends 6% smaller than in the measured structure from which it began. The calculation leaves out thermal and zero-point expansion."]}, "run_times": {"this_property": ["r²SCAN+rVV10 single point with electric field gradients (74 atoms, 75 k-points): 15 s on 16 vCPUs (AMD EPYC).", "r²SCAN+rVV10 single point (74 atoms, 75 k-points): 25 s on 16 vCPUs (AMD EPYC).", "Together these used 11 vCPU-minutes."]}}